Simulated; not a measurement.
{"formula": "Sr2GaOsO6", "space_group": "Fm-3m", "property": "magnetic ground state among collinear orders", "method": {"name": "r²SCAN", "program": "dft", "known_error": "On insulators without a U in our tests, it told rightly whether a magnet has a net moment or is an antiferromagnet in 124 of 135, missed measured ordered moments by 0.4 μB on average, and gave an order to 9 of 22 that really have none. Its competing phases and elements may have used any of our builds. Put on one zero, their energies agreed within 0.13 meV per atom in nine of ten, but about one magnetic run in fifty ended in another state."}, "notes": ["The moments are spins alone, and a site's is that within a sphere whose radius is about 0.4 of its atom's shortest bond. That holds only a third to three quarters of a 4d or 5d ion's spin.", "The values with spin–orbit coupling rest on a further run, with no atom moved and the spins started along c. All the others leave it out.", "The magnetic orders were compared without spin–orbit coupling, which is strong on Os, and can change which is lowest."], "caution": "Some of these results are doubtful; see the notes after them.", "values": {"magnetic_order": "antiferromagnetic", "kind_of_order_is_decided_in_this_method": true, "net_moment_μB_per_formula_unit": 0.0, "site_moments_μB": {"Os": [1.31, -1.31], "O": [0.12, -0.12]}, "with_spin_orbit": {"sizes_of_spin_moments_μB": {"Os": 1.26}}, "without_it_on_the_same_k_points": {"sizes_of_spin_moments_μB": {"Os": 1.31}}, "list_of_orders": [{"order": "the ground state's order (spins opposed in 2/3 of the Os–Os pairs at 5.54 Å)", "energy_meV_per_magnetic_atom": -69}, {"order": "spins opposed in half of the Os–Os pairs at 5.54 Å", "energy_meV_per_magnetic_atom": -54}, {"order": "parallel spins", "energy_meV_per_magnetic_atom": 0}, {"order": "no moments", "energy_meV_per_magnetic_atom": 730}]}, "structure": {"cell": {"a": 7.825}, "sites": [["Sr", "8c", 0.25, 0.25, 0.25], ["Ga", "4a", 0, 0, 0], ["Os", "4b", 0.5, 0.5, 0.5], ["O", "24e", 0.2503, 0, 0]], "relaxed_in": "r²SCAN", "starting_structure": "a calculated one from the Materials Project"}, "ground_state": {"method": "r²SCAN", "program": "dft", "energy_above_hull_meV_per_atom": 5}, "notes_on_the_results": {"notes": ["By their coarse meshes of k-points, the list's energies can be several meV off.", "The crystal lies 5 meV per atom above another structure of this formula, one from our own calculations in space group I4/m.", "Spins are opposed in 2/3 of the Os–Os pairs at 5.53 Å and in none at 7.83 Å. The spins form alternating (100) layers, 3.9 Å apart.", "This is the lowest state found from four collinear starts. The list's distances and energies, per Os, are from rougher runs with fewer k-points, on the structure relaxed from parallel spins. With the two compared states relaxed and with the full k-points, this state lies 70 meV per Os below parallel spins. In the list, the state at +730 is a metal.", "Without a U, the gap in r²SCAN of a compound with moments on an open d shell can be several times too narrow."]}}